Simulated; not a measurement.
{"formula": "Fe2Ni5Pt4", "space_group": "C2/m", "property": "plasma frequency and Fermi velocity", "method": {"name": "r²SCAN", "program": "The DFT code and BoltzTraP2 26.3.1", "known_error": "In our tests on 28 metals, its plasma frequencies missed the measured ones by 13% in the median and were mostly too high, most of all in the magnets Fe and FeSn, at 1.7 and 2.6 times the measured."}, "notes": ["BoltzTraP2 interpolated the bands from 8186 irreducible k-points. The sums over the Fermi surface are at 300 K, without spin–orbit coupling. The plasma frequency is Drude's, unscreened. All electrons are taken to have one mean free path λ, which isn't calculated. Correlations that make electrons heavier are left out.", "These are the figures of the magnetic order that is given, and can change much with that order.", "The remaining notes are on the crystal's structure and ground state.", "r²SCAN puts the magnetic metals Cr, Fe and Co too low in energy beside many of their compounds, so one that has been made can seem unstable, most of all where that element is among its competing phases.", "r²SCAN can give a metal moments that are too large, or that the real one lacks, and can choose the wrong order."], "values": {"plasma_frequency_eV": 4.59, "rms_fermi_velocity_1e5_m_per_s": 3.44, "resistivity_times_mean_free_path_1e-16_ohm_m2": 11.9, "lowest_plasma_frequency_eV": 4.3, "highest_plasma_frequency_eV": 4.91, "resistivity_times_mean_free_path_along_best_axis_1e-16_ohm_m2": 10.5, "resistivity_times_mean_free_path_along_worst_axis_1e-16_ohm_m2": 14.7, "spin_polarisation_of_current_percent": 67}, "structure": {"cell": {"a": 13.42, "b": 3.725, "c": 5.767, "beta": 103.47}, "sites": [["Fe", "4i", 0.0984, 0, 0.4491], ["Ni", "2a", 0, 0, 0], ["Ni", "4i", 0.2719, 0, 0.3756], ["Ni", "4i", 0.3631, 0, 0.8102], ["Pt", "4i", 0.183, 0, 0.9036], ["Pt", "4i", 0.4584, 0, 0.2677]], "relaxed_in": "r²SCAN", "starting_structure": "a calculated one from the Alexandria database"}, "ground_state": {"method": "r²SCAN", "program": "dft", "energy_above_hull_meV_per_atom": 63, "magnetic_order": "ferromagnetic"}, "notes_on_the_results": {"notes": ["The plasma frequency is 4.91 eV at 18° from a, 4.54 along b and 4.30 at 18° from the normal to the ab plane, with a root mean square of 4.59.", "The resistivity times λ is 10.5 × 10⁻¹⁶ Ω m² at 2° from a, 11.2 along b and 14.7 at 2° from the normal to the ab plane, with a harmonic mean of 11.9.", "The mean plasma frequency is 4.19 eV for the majority spin and 1.87 eV for the minority spin, which add in squares. In these sums the two spins have 0.17 and 0.69 states per eV and atom, with root-mean-square velocities of 7.04 and 1.56 × 10⁵ m/s. With one relaxation time, the current's spin polarisation is 67%, in favour of the majority spin."]}, "run_times": {"this_property": ["r²SCAN single point with band energies, 43 runs (11 atoms, 720 k-points, spin-polarised): from 28 s (bands at 330 k-points) to 2.5 min (bands at 356 k-points) on 16 vCPUs, summing to 49 min.", "BoltzTraP2, band interpolation and Boltzmann transport, 4 runs (11 atoms): from 22 s (17 bands, 168 irreducible k-points) to 69 s (18 bands, 2,974 irreducible k-points) on 4 vCPUs (AMD EPYC), summing to 2.5 min.", "BoltzTraP2, band interpolation and Boltzmann transport (11 atoms, 18 bands, 8,186 irreducible k-points): 3.0 min on 32 vCPUs (AMD EPYC).", "Together these used 15 vCPU-hours."]}}